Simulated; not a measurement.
{"pair": "Be–Hf", "atomic_numbers": [4, 72], "series": ["Short-range repulsion between Be and another atom", "Short-range repulsion between Hf and another atom"], "about": "The energy of two neutral atoms as they're pushed together, over that of the separate atoms in the same method. It sets how an ion scatters and slows in plasma etching, sputtering and implantation. Each value is that of the lowest electronic state found with the nuclei at rest. A real collision can be too fast to stay in that state, and can eject electrons, and in a solid the neighbours change the last few eV.", "method": "All-electron calculations in PySCF, spin-unrestricted, with scalar relativity (spin-free X2C), Gaussian nuclei, density fitting and no spin–orbit coupling. The basis is Dyall's uncontracted all-electron triple-zeta one, to which we added even-tempered diffuse functions, and d and f functions in its gaps. It has no counterpoise correction. Of the functionals, r²SCAN is the main one, and only ωB97M-V has a term for dispersion.", "search": "At each distance r²SCAN searched the spins and the numbers of filled σ, π, δ and φ orbitals, in the like double-zeta basis, with real orbitals and the symmetry C2v. It moved one electron at a time, tried the neighbouring distances' configurations and orbitals, and tried opposite spins on the two atoms. The other methods ranked up to twelve of its configurations within 2 eV of its lowest, in that basis. Its own lowest few and each of theirs were then run in the triple-zeta basis, where each method gives its lowest. They all start from r²SCAN's orbitals, so they can miss a state that it puts higher or lacks, as where Hartree–Fock would part the two spins further, or slide into another of the same symmetry. No solution's stability was tested, so one may be a saddle point, and too high. For each free atom, up to eight within 2 eV were run in every method. A d-block atom was also run from every high-spin filling of its s and d orbitals, and of their hybrids. Under about 100 eV, Hartree–Fock then made a like search of its own for the pair, and gives the lower of its two results. MP2 and CCSD(T) weren't run on that search's states.", "correlated_methods": "CCSD(T) is unrestricted MP2 in the triple-zeta basis, plus the difference between CCSD(T) and MP2 in the double-zeta one, without its highest empty orbitals. For the pair it's the lowest over the configurations that are lowest in r²SCAN, ωB97M-V or MP2. A run with an amplitude over 0.6 has broken down, and isn't counted, for the pair or for an atom. CCSD(T) also needs the same Hartree–Fock determinant in both bases. So under 100 eV it isn't given where a jump in the difference between their MP2 correlation energies suggests otherwise, as at about 0.2% of points. MP2 and CCSD(T) correlate the outer 30 of the 76 electrons, and are given only at distances where a gap still lies between those and the rest. In MP2 tests of four heavy pairs that freeze shallow shells, that raised the repulsion by up to 4% at 20 to 110 eV, and by up to 16% at a few eV.", "formulas": "ZBL, Kr–C and Molière aren't calculations of this pair. They're the general screened Coulomb formulas that simulators of sputtering and implantation use, with the last two on Firsov's screening length, as in SDTrimSP's manual (Mutzke et al., report IPP 2019-02).", "numerical_checks": "A sample of 89 pairs was searched again, about twice as widely. Atoms with open d shells are the hardest to search, and there is one such atom in 39 of those pairs, and two in 14. Of the sample's 1845 distances, the second search was over 0.05 eV lower at 5 (at worst by 0.08 eV, for Mg–La at 2.2 Å, or 4% of its energy of 2.11 eV), and the first at 4 (at worst by 0.12 eV, for Br–Zr at 2 Å, or 7.1% of its energy of -1.67 eV). At 24 test geometries of 12 pairs, a much finer grid, exact integrals on the same density, and dropping fewer nearly dependent functions each moved r²SCAN's repulsion by at most 0.004 eV, and at most 0.7%.", "lab_check": "This sort of pair hasn't been checked against measurements, which we have only for pairs of noble gases. Pairs of noble gases missed our check against 26 curves of 14 pairs, which were fitted to the scattering of fast beams between 1954 and 1974, and mostly come from one review (Leonas, Sov. Phys. Usp. 15, 266 (1973)). At the middles of those curves, from 0.4 to 78 eV, r²SCAN's closest approach is off by a mean 5.4% (the mark was 5%, the signed mean is +3.7% and the worst 13%), CCSD(T)'s by 5.4% and the ZBL formula's by 9.7%. In its changes between pairs, of a mean 0.61 Å, r²SCAN is off by 21% (the mark was a third), with the right sign in 219 of the 222 over 0.1 Å.", "doubts": ["All the methods lack spin–orbit coupling, which is strong in Hf. In rough tests of six pairs with W, Pt, Pb or Bi (smeared r²SCAN without spin, in the double-zeta basis), it raised the repulsion by 8 to 48% at 2 to 5 eV, and moved it by up to 5% near 35 eV, and by at most 0.6% over 200 eV. So the last few eV are probably too low, and the free atom's spin needn't be the real one's."], "free_atoms_in_r²SCAN": {"Be": {"spin": 0, "highest_filled_level_eV": -5.75}, "Hf": {"spin": 2, "highest_filled_level_eV": -3.78}}, "energies_eV": [{"distance_Å": 0.15, "r²SCAN": 8588.5, "LDA": 8584.3, "PBE0": 8586.6, "ωB97M-V": 8588.4, "Hartree–Fock": 8584.6, "MP2": 8585.1, "CCSD(T)": 8585.3, "ZBL": 9428.2, "Kr–C": 8868.6, "Molière": 8521.8}, {"distance_Å": 0.2, "r²SCAN": 4739.4, "LDA": 4737.0, "PBE0": 4738.4, "ωB97M-V": 4739.7, "Hartree–Fock": 4735.0, "MP2": 4735.1, "CCSD(T)": 4735.5, "ZBL": 5396.0, "Kr–C": 5051.7, "Molière": 4909.6}, {"distance_Å": 0.25, "r²SCAN": 2867.3, "LDA": 2865.0, "PBE0": 2866.8, "ωB97M-V": 2867.9, "Hartree–Fock": 2863.7, "MP2": 2863.3, "CCSD(T)": 2863.6, "ZBL": 3355.3, "Kr–C": 3140.9, "Molière": 3121.1}, {"distance_Å": 0.3, "r²SCAN": 1864.4, "LDA": 1861.7, "PBE0": 1864.1, "ωB97M-V": 1865.4, "Hartree–Fock": 1862.9, "MP2": 1861.1, "CCSD(T)": 1861.6, "ZBL": 2206.3, "Kr–C": 2066.7, "Molière": 2119.2}, {"distance_Å": 0.35, "r²SCAN": 1269.4, "LDA": 1266.0, "PBE0": 1269.2, "ωB97M-V": 1270.4, "Hartree–Fock": 1270.4, "MP2": 1266.4, "CCSD(T)": 1267.4, "ZBL": 1512.0, "Kr–C": 1415.6, "Molière": 1506.2}, {"distance_Å": 0.4, "r²SCAN": 887.4, "LDA": 884.1, "PBE0": 887.5, "ωB97M-V": 888.4, "Hartree–Fock": 889.6, "MP2": 884.6, "CCSD(T)": 886.0, "ZBL": 1070.2, "Kr–C": 999.6, "Molière": 1105.9}, {"distance_Å": 0.45, "r²SCAN": 633.2, "LDA": 630.2, "PBE0": 633.5, "ωB97M-V": 634.3, "Hartree–Fock": 636.2, "MP2": 630.4, "CCSD(T)": 632.3, "ZBL": 777.6, "Kr–C": 723.3, "Molière": 831.4}, {"distance_Å": 0.5, "r²SCAN": 461.3, "LDA": 458.5, "PBE0": 461.8, "ωB97M-V": 462.4, "Hartree–Fock": 464.7, "MP2": 458.6, "CCSD(T)": 460.7, "ZBL": 577.2, "Kr–C": 534.0, "Molière": 636.1}, {"distance_Å": 0.6, "r²SCAN": 260.1, "LDA": 257.5, "PBE0": 260.7, "ωB97M-V": 261.2, "Hartree–Fock": 264.0, "MP2": 258.1, "CCSD(T)": 260.2, "ZBL": 334.7, "Kr–C": 305.6, "Molière": 386.4}, {"distance_Å": 0.7, "r²SCAN": 155.5, "LDA": 153.0, "PBE0": 156.0, "ωB97M-V": 156.5, "Hartree–Fock": 159.6, "MP2": 154.3, "CCSD(T)": 156.2, "ZBL": 204.4, "Kr–C": 184.1, "Molière": 242.8}, {"distance_Å": 0.8, "r²SCAN": 95.3, "LDA": 92.95, "PBE0": 95.69, "ωB97M-V": 96.1, "Hartree–Fock": 99.13, "MP2": 94.51, "CCSD(T)": 96.16, "ZBL": 129.7, "Kr–C": 115.3, "Molière": 156.1}, {"distance_Å": 0.9, "r²SCAN": 58.75, "LDA": 56.61, "PBE0": 59.02, "ωB97M-V": 59.39, "Hartree–Fock": 62.19, "MP2": 58.2, "CCSD(T)": 59.64, "ZBL": 84.79, "Kr–C": 74.36, "Molière": 102.0}, {"distance_Å": 1.0, "r²SCAN": 36.41, "LDA": 34.48, "PBE0": 36.6, "ωB97M-V": 36.94, "Hartree–Fock": 39.49, "MP2": 35.99, "CCSD(T)": 37.28, "ZBL": 56.77, "Kr–C": 49.07, "Molière": 67.55}, {"distance_Å": 1.1, "r²SCAN": 22.84, "LDA": 21.11, "PBE0": 22.99, "ωB97M-V": 23.31, "Hartree–Fock": 25.67, "MP2": 22.52, "CCSD(T)": 23.68, "ZBL": 38.78, "Kr–C": 32.96, "Molière": 45.18}, {"distance_Å": 1.2, "r²SCAN": 14.63, "LDA": 13.08, "PBE0": 14.77, "ωB97M-V": 15.1, "Hartree–Fock": 17.31, "MP2": 14.39, "CCSD(T)": 15.42, "ZBL": 26.95, "Kr–C": 22.45, "Molière": 30.48}, {"distance_Å": 1.3, "r²SCAN": 9.64, "LDA": 8.266, "PBE0": 9.788, "ωB97M-V": 10.13, "Hartree–Fock": 12.16, "MP2": 9.465, "CCSD(T)": 10.42, "ZBL": 19.03, "Kr–C": 15.45, "Molière": 20.7}, {"distance_Å": 1.4, "r²SCAN": 6.511, "LDA": 5.316, "PBE0": 6.691, "ωB97M-V": 7.058, "Hartree–Fock": 8.933, "MP2": 6.408, "CCSD(T)": 7.306, "ZBL": 13.62, "Kr–C": 10.73, "Molière": 14.14}, {"distance_Å": 1.5, "r²SCAN": 4.451, "LDA": 3.414, "PBE0": 4.663, "ωB97M-V": 5.073, "Hartree–Fock": 6.812, "MP2": 4.412, "CCSD(T)": 5.269, "ZBL": 9.883, "Kr–C": 7.503, "Molière": 9.713}, {"distance_Å": 1.6, "r²SCAN": 3.04, "LDA": 2.12, "PBE0": 3.271, "ωB97M-V": 3.727, "Hartree–Fock": 5.056, "MP2": 3.038, "CCSD(T)": 3.865, "ZBL": 7.256, "Kr–C": 5.277, "Molière": 6.701}, {"distance_Å": 1.8, "r²SCAN": 1.354, "LDA": 0.584, "PBE0": 1.364, "ωB97M-V": 1.881, "Hartree–Fock": 2.338, "MP2": 1.404, "CCSD(T)": 2.036, "ZBL": 4.041, "Kr–C": 2.647, "Molière": 3.225}, {"distance_Å": 2.0, "r²SCAN": -0.21, "LDA": -0.698, "PBE0": 0.006, "ωB97M-V": 0.482, "Hartree–Fock": 0.804, "MP2": 0.344, "CCSD(T)": 0.635, "ZBL": 2.338, "Kr–C": 1.347, "Molière": 1.572}, {"distance_Å": 2.2, "r²SCAN": -0.873, "LDA": -1.264, "PBE0": -0.61, "ωB97M-V": -0.212, "Hartree–Fock": 0.136, "MP2": -0.475, "CCSD(T)": -0.118, "ZBL": 1.397, "Kr–C": 0.693, "Molière": 0.774}], "closest_approach": {"about": "The turning point of a head-on collision with that energy in the centre-of-mass frame, by interpolating each method's energies.", "values": [{"energy_eV": 1, "distance_Å": {"r²SCAN": 1.84, "LDA": 1.74, "PBE0": 1.844, "ωB97M-V": 1.913, "Hartree–Fock": 1.965, "MP2": 1.869, "CCSD(T)": 1.939, "ZBL": 2.336, "Kr–C": 2.089, "Molière": 2.127}, "formulas'_errors_in_%_of_r²SCAN's_distance": {"ZBL": 26.9, "Kr–C": 13.6, "Molière": 15.6}, "of_the_methods_but_Hartree–Fock": {"spread_in_%_of_r²SCAN's_distance": 10.8, "against_ZBL": "all stop the atoms closer together"}}, {"energy_eV": 3, "distance_Å": {"r²SCAN": 1.604, "LDA": 1.528, "PBE0": 1.623, "ωB97M-V": 1.67, "Hartree–Fock": 1.741, "MP2": 1.603, "CCSD(T)": 1.685, "ZBL": 1.907, "Kr–C": 1.763, "Molière": 1.82}, "formulas'_errors_in_%_of_r²SCAN's_distance": {"ZBL": 18.9, "Kr–C": 10.0, "Molière": 13.5}, "of_the_methods_but_Hartree–Fock": {"spread_in_%_of_r²SCAN's_distance": 9.8, "against_ZBL": "all stop the atoms closer together"}}, {"energy_eV": 10, "distance_Å": {"r²SCAN": 1.291, "LDA": 1.258, "PBE0": 1.295, "ωB97M-V": 1.303, "Hartree–Fock": 1.362, "MP2": 1.286, "CCSD(T)": 1.311, "ZBL": 1.496, "Kr–C": 1.42, "Molière": 1.492}, "formulas'_errors_in_%_of_r²SCAN's_distance": {"ZBL": 15.9, "Kr–C": 10.0, "Molière": 15.6}, "of_the_methods_but_Hartree–Fock": {"spread_in_%_of_r²SCAN's_distance": 4.1, "against_ZBL": "all stop the atoms closer together"}}, {"energy_eV": 30, "distance_Å": {"r²SCAN": 1.041, "LDA": 1.028, "PBE0": 1.042, "ωB97M-V": 1.045, "Hartree–Fock": 1.063, "MP2": 1.038, "CCSD(T)": 1.047, "ZBL": 1.17, "Kr–C": 1.124, "Molière": 1.204}, "formulas'_errors_in_%_of_r²SCAN's_distance": {"ZBL": 12.4, "Kr–C": 8.0, "Molière": 15.6}, "of_the_methods_but_Hartree–Fock": {"spread_in_%_of_r²SCAN's_distance": 1.8, "against_ZBL": "all stop the atoms closer together"}}, {"energy_eV": 100, "distance_Å": {"r²SCAN": 0.79, "LDA": 0.785, "PBE0": 0.791, "ωB97M-V": 0.792, "Hartree–Fock": 0.798, "MP2": 0.788, "CCSD(T)": 0.792, "ZBL": 0.86, "Kr–C": 0.832, "Molière": 0.905}, "formulas'_errors_in_%_of_r²SCAN's_distance": {"ZBL": 8.9, "Kr–C": 5.3, "Molière": 14.5}, "of_the_methods_but_Hartree–Fock": {"spread_in_%_of_r²SCAN's_distance": 0.8, "against_ZBL": "all stop the atoms closer together"}}, {"energy_eV": 300, "distance_Å": {"r²SCAN": 0.574, "LDA": 0.572, "PBE0": 0.574, "ωB97M-V": 0.575, "Hartree–Fock": 0.576, "MP2": 0.573, "CCSD(T)": 0.574, "ZBL": 0.621, "Kr–C": 0.604, "Molière": 0.654}, "formulas'_errors_in_%_of_r²SCAN's_distance": {"ZBL": 8.3, "Kr–C": 5.2, "Molière": 13.9}, "of_the_methods_but_Hartree–Fock": {"spread_in_%_of_r²SCAN's_distance": 0.4, "against_ZBL": "all stop the atoms closer together"}}, {"energy_eV": 1000, "distance_Å": {"r²SCAN": 0.3829, "LDA": 0.3825, "PBE0": 0.383, "ωB97M-V": 0.3831, "Hartree–Fock": 0.3832, "MP2": 0.3826, "CCSD(T)": 0.3827, "ZBL": 0.4103, "Kr–C": 0.3999, "Molière": 0.4172}, "formulas'_errors_in_%_of_r²SCAN's_distance": {"ZBL": 7.1, "Kr–C": 4.4, "Molière": 9.0}, "of_the_methods_but_Hartree–Fock": {"spread_in_%_of_r²SCAN's_distance": 0.2, "against_ZBL": "all stop the atoms closer together"}}, {"energy_eV": 3000, "distance_Å": {"r²SCAN": 0.2451, "LDA": 0.2451, "PBE0": 0.2451, "ωB97M-V": 0.2452, "Hartree–Fock": 0.245, "MP2": 0.245, "CCSD(T)": 0.245, "ZBL": 0.2628, "Kr–C": 0.2552, "Molière": 0.2548}, "formulas'_errors_in_%_of_r²SCAN's_distance": {"ZBL": 7.2, "Kr–C": 4.1, "Molière": 3.9}, "of_the_methods_but_Hartree–Fock": {"spread_in_%_of_r²SCAN's_distance": 0.1, "against_ZBL": "all stop the atoms closer together"}}]}, "momentum_transfer_cross_section": {"about": "The classical scattering integral of 1 − cos θ over the impact area, at that energy in the centre-of-mass frame, by our own quadrature. A calculated curve counts only where it's positive, so the pair's attraction is left out. The nuclear stopping is the energy that the moving atom loses to one at rest, integrated over the impact area, and so is that area times half its loss in a head-on collision. It's for the elements' mean masses, and leaves out electronic stopping.", "values": [{"energy_eV": 100, "area_Å²": {"r²SCAN": 2.35, "LDA": 2.31, "PBE0": 2.35, "ωB97M-V": 2.35, "Hartree–Fock": 2.4, "MP2": 2.33, "CCSD(T)": 2.36, "ZBL": 2.83, "Kr–C": 2.64, "Molière": 3.1}, "formulas'_errors_in_%_of_r²SCAN's_area": {"ZBL": 20.6, "Kr–C": 12.6, "Molière": 32.1}, "nuclear_stopping": {"Be on Hf": {"energy_in_the_laboratory_eV": 105, "eV_Å²": {"r²SCAN": 22.5, "ZBL": 27.2}}, "Hf on Be": {"energy_in_the_laboratory_eV": 2081, "eV_Å²": {"r²SCAN": 447.0, "ZBL": 539.0}}}}, {"energy_eV": 300, "area_Å²": {"r²SCAN": 1.31, "LDA": 1.3, "PBE0": 1.31, "ωB97M-V": 1.31, "Hartree–Fock": 1.32, "MP2": 1.3, "CCSD(T)": 1.31, "ZBL": 1.53, "Kr–C": 1.44, "Molière": 1.71}, "formulas'_errors_in_%_of_r²SCAN's_area": {"ZBL": 17.2, "Kr–C": 10.2, "Molière": 30.7}, "nuclear_stopping": {"Be on Hf": {"energy_in_the_laboratory_eV": 315, "eV_Å²": {"r²SCAN": 37.8, "ZBL": 44.3}}, "Hf on Be": {"energy_in_the_laboratory_eV": 6242, "eV_Å²": {"r²SCAN": 748.0, "ZBL": 877.0}}}}, {"energy_eV": 1000, "area_Å²": {"r²SCAN": 0.61, "LDA": 0.608, "PBE0": 0.61, "ωB97M-V": 0.611, "Hartree–Fock": 0.612, "MP2": 0.608, "CCSD(T)": 0.609, "ZBL": 0.705, "Kr–C": 0.669, "Molière": 0.758}, "formulas'_errors_in_%_of_r²SCAN's_area": {"ZBL": 15.6, "Kr–C": 9.7, "Molière": 24.3}, "nuclear_stopping": {"Be on Hf": {"energy_in_the_laboratory_eV": 1050, "eV_Å²": {"r²SCAN": 58.6, "ZBL": 67.8}}, "Hf on Be": {"energy_in_the_laboratory_eV": 20805, "eV_Å²": {"r²SCAN": 1160.0, "ZBL": 1340.0}}}}, {"energy_eV": 3000, "area_Å²": {"r²SCAN": 0.269, "LDA": 0.269, "PBE0": 0.269, "ωB97M-V": 0.269, "Hartree–Fock": 0.269, "MP2": 0.269, "CCSD(T)": 0.269, "ZBL": 0.309, "Kr–C": 0.293, "Molière": 0.306}, "formulas'_errors_in_%_of_r²SCAN's_area": {"ZBL": 14.8, "Kr–C": 8.9, "Molière": 13.6}, "nuclear_stopping": {"Be on Hf": {"energy_in_the_laboratory_eV": 3151, "eV_Å²": {"r²SCAN": 77.6, "ZBL": 89.1}}, "Hf on Be": {"energy_in_the_laboratory_eV": 62416, "eV_Å²": {"r²SCAN": 1540.0, "ZBL": 1760.0}}}}]}, "electronic_states": {"about": "In r²SCAN. The screening is the energy as a share of the bare nuclei's repulsion. The spin is the excess of electrons with one spin over those with the other, or 2S. Where S² is well over S(S + 1), the determinant mixes several spin states, and its spin needn't be the true ground state's. Other methods' spins are given where their lowest configuration's differs. A dipole is positive if the second atom's end is. The next configuration's energy is over the lowest's, and is given only where one that was run lies within 1 eV. It has to differ in its numbers of σ, π, δ or φ electrons, or of doubly filled orbitals.", "values": [{"distance_Å": 0.15, "screening": 0.311, "electrons": "27 σ, 31 π, 14 δ, 4 φ", "spin": 4, "S²": 6.0, "highest_filled_level_eV": -4.24, "dipole_D": -0.01, "next_configuration_eV": 0.23, "starts_tried": 20}, {"distance_Å": 0.2, "screening": 0.229, "electrons": "27 σ, 31 π, 14 δ, 4 φ", "spin": 4, "S²": 6.0, "highest_filled_level_eV": -4.19, "dipole_D": 0.01, "next_configuration_eV": 0.24, "starts_tried": 21}, {"distance_Å": 0.25, "screening": 0.173, "electrons": "27 σ, 31 π, 14 δ, 4 φ", "spin": 4, "S²": 6.0, "highest_filled_level_eV": -4.26, "dipole_D": 0.09, "spin_in_other_methods": {"LDA": 2, "ωB97M-V": 2, "MP2": 2, "CCSD(T)": 2}, "next_configuration_eV": 0.05, "starts_tried": 23}, {"distance_Å": 0.3, "screening": 0.135, "electrons": "27 σ, 32 π, 13 δ, 4 φ", "spin": 2, "S²": 2.0, "highest_filled_level_eV": -4.54, "dipole_D": 0.01, "spin_in_other_methods": {"LDA": 0, "Hartree–Fock": 4, "MP2": 0, "CCSD(T)": 0}, "next_configuration_eV": 0.22, "starts_tried": 21}, {"distance_Å": 0.35, "screening": 0.107, "electrons": "28 σ, 32 π, 12 δ, 4 φ", "spin": 0, "S²": 0.0, "highest_filled_level_eV": -5.27, "dipole_D": 0.42, "spin_in_other_methods": {"Hartree–Fock": 2}, "next_configuration_eV": 0.15, "starts_tried": 17}, {"distance_Å": 0.4, "screening": 0.0856, "electrons": "28 σ, 32 π, 12 δ, 4 φ", "spin": 0, "S²": 0.0, "highest_filled_level_eV": -5.4, "dipole_D": 0.6, "next_configuration_eV": 0.71, "starts_tried": 14}, {"distance_Å": 0.45, "screening": 0.0687, "electrons": "28 σ, 32 π, 12 δ, 4 φ", "spin": 0, "S²": 0.0, "highest_filled_level_eV": -5.57, "dipole_D": 0.78, "starts_tried": 14}, {"distance_Å": 0.5, "screening": 0.0556, "electrons": "28 σ, 32 π, 12 δ, 4 φ", "spin": 0, "S²": 0.0, "highest_filled_level_eV": -5.38, "dipole_D": 1.0, "starts_tried": 13}, {"distance_Å": 0.6, "screening": 0.0376, "electrons": "28 σ, 32 π, 12 δ, 4 φ", "spin": 0, "S²": 0.0, "highest_filled_level_eV": -5.04, "dipole_D": 1.6, "starts_tried": 9}, {"distance_Å": 0.7, "screening": 0.0262, "electrons": "28 σ, 32 π, 12 δ, 4 φ", "spin": 0, "S²": 0.0, "highest_filled_level_eV": -4.89, "dipole_D": 2.26, "starts_tried": 11}, {"distance_Å": 0.8, "screening": 0.0184, "electrons": "28 σ, 32 π, 12 δ, 4 φ", "spin": 0, "S²": 0.0, "highest_filled_level_eV": -4.88, "dipole_D": 2.79, "starts_tried": 11}, {"distance_Å": 0.9, "screening": 0.0127, "electrons": "28 σ, 32 π, 12 δ, 4 φ", "spin": 0, "S²": 0.0, "highest_filled_level_eV": -4.92, "dipole_D": 3.15, "starts_tried": 12}, {"distance_Å": 1.0, "screening": 0.00878, "electrons": "28 σ, 32 π, 12 δ, 4 φ", "spin": 0, "S²": 0.0, "highest_filled_level_eV": -4.97, "dipole_D": 3.33, "starts_tried": 14}, {"distance_Å": 1.1, "screening": 0.00606, "electrons": "28 σ, 32 π, 12 δ, 4 φ", "spin": 0, "S²": 0.0, "highest_filled_level_eV": -4.99, "dipole_D": 3.34, "starts_tried": 14}, {"distance_Å": 1.2, "screening": 0.00423, "electrons": "28 σ, 32 π, 12 δ, 4 φ", "spin": 0, "S²": 0.0, "highest_filled_level_eV": -4.98, "dipole_D": 3.18, "starts_tried": 14}, {"distance_Å": 1.3, "screening": 0.00302, "electrons": "28 σ, 32 π, 12 δ, 4 φ", "spin": 0, "S²": 0.0, "highest_filled_level_eV": -4.9, "dipole_D": 2.92, "starts_tried": 14}, {"distance_Å": 1.4, "screening": 0.0022, "electrons": "28 σ, 32 π, 12 δ, 4 φ", "spin": 0, "S²": 0.0, "highest_filled_level_eV": -4.71, "dipole_D": 2.66, "starts_tried": 15}, {"distance_Å": 1.5, "screening": 0.00161, "electrons": "28 σ, 32 π, 12 δ, 4 φ", "spin": 0, "S²": 0.0, "highest_filled_level_eV": -4.42, "dipole_D": 2.53, "next_configuration_eV": 0.82, "starts_tried": 16}, {"distance_Å": 1.6, "screening": 0.00117, "electrons": "28 σ, 32 π, 12 δ, 4 φ", "spin": 0, "S²": 0.0, "highest_filled_level_eV": -4.07, "dipole_D": 2.56, "spin_in_other_methods": {"Hartree–Fock": 4}, "next_configuration_eV": 0.51, "starts_tried": 18}, {"distance_Å": 1.8, "screening": 0.000588, "electrons": "30 σ, 30 π, 12 δ, 4 φ", "spin": 4, "S²": 6.01, "highest_filled_level_eV": -4.08, "dipole_D": 2.01, "spin_in_other_methods": {"LDA": 2, "Hartree–Fock": 2}, "next_configuration_eV": 0.0, "starts_tried": 21}, {"distance_Å": 2.0, "screening": -0.000101, "electrons": "30 σ, 30 π, 12 δ, 4 φ", "spin": 2, "S²": 2.87, "highest_filled_level_eV": -4.19, "dipole_D": 1.3, "spin_in_other_methods": {"LDA": 4, "PBE0": 4, "MP2": 4}, "next_configuration_eV": 0.17, "starts_tried": 27}, {"distance_Å": 2.2, "screening": -0.000463, "electrons": "30 σ, 30 π, 12 δ, 4 φ", "spin": 2, "S²": 2.77, "highest_filled_level_eV": -4.32, "dipole_D": 1.33, "spin_in_other_methods": {"MP2": 4}, "next_configuration_eV": 0.16, "starts_tried": 30}]}, "convergence_with_the_basis": [{"distance_Å": 0.25, "r²SCAN_eV": {"double_zeta": 2881.2, "triple_zeta": 2867.3, "quadruple_zeta": 2864.8}, "triple_over_quadruple_in_%": 0.1}, {"distance_Å": 0.6, "r²SCAN_eV": {"double_zeta": 262.7, "triple_zeta": 260.1, "quadruple_zeta": 259.8}, "triple_over_quadruple_in_%": 0.1}, {"distance_Å": 1.0, "r²SCAN_eV": {"double_zeta": 36.89, "triple_zeta": 36.41, "quadruple_zeta": 36.28}, "triple_over_quadruple_in_%": 0.3}, {"distance_Å": 1.6, "r²SCAN_eV": {"double_zeta": 3.058, "triple_zeta": 3.04, "quadruple_zeta": 3.035}, "triple_over_quadruple_in_%": 0.2}], "against_VASP": {"about": "How close VASP's PAW files can come. These are other runs than those above: r²SCAN without spin and with Fermi smearing of 0.3 eV, for the pair and its atoms, so that both codes treat spin and occupations alike. The values are free energies. VASP had its PBE-made files, a cubic box of 11 Å and the stated cutoff. Its error is against PySCF with all electrons, and includes those of its frozen cores, its overlapping spheres, its cutoff and its box, and that of PySCF's basis. The box's reached 3.5% in tests with Cs, at 3 eV. VASP's error is given as a percentage only where the all-electron repulsion is over 3 eV. A null is a run that didn't converge or finish, as VASP's may not where its spheres overlap far.", "values": [{"distance_Å": 0.7, "all_electrons_eV": 155.3, "VASP_eV": {"Be and Hf at 400 eV": 49.9, "Be_sv and Hf_pv at 400 eV": 183.4, "Be_sv_GW and Hf_sv_GW at 900 eV": 163.1}, "error_in_%": {"Be and Hf at 400 eV": -67.9, "Be_sv and Hf_pv at 400 eV": 18.1, "Be_sv_GW and Hf_sv_GW at 900 eV": 5.0}}, {"distance_Å": 0.8, "all_electrons_eV": 95.06, "VASP_eV": {"Be and Hf at 400 eV": 34.43, "Be_sv and Hf_pv at 400 eV": 117.0, "Be_sv_GW and Hf_sv_GW at 900 eV": 98.86}, "error_in_%": {"Be and Hf at 400 eV": -63.8, "Be_sv and Hf_pv at 400 eV": 23.1, "Be_sv_GW and Hf_sv_GW at 900 eV": 4.0}}, {"distance_Å": 0.9, "all_electrons_eV": 58.51, "VASP_eV": {"Be and Hf at 400 eV": 23.93, "Be_sv and Hf_pv at 400 eV": 72.63, "Be_sv_GW and Hf_sv_GW at 900 eV": 59.62}, "error_in_%": {"Be and Hf at 400 eV": -59.1, "Be_sv and Hf_pv at 400 eV": 24.1, "Be_sv_GW and Hf_sv_GW at 900 eV": 1.9}}, {"distance_Å": 1.0, "all_electrons_eV": 36.16, "VASP_eV": {"Be and Hf at 400 eV": 16.86, "Be_sv and Hf_pv at 400 eV": 43.69, "Be_sv_GW and Hf_sv_GW at 900 eV": 36.31}, "error_in_%": {"Be and Hf at 400 eV": -53.4, "Be_sv and Hf_pv at 400 eV": 20.8, "Be_sv_GW and Hf_sv_GW at 900 eV": 0.4}}, {"distance_Å": 1.1, "all_electrons_eV": 22.59, "VASP_eV": {"Be and Hf at 400 eV": 12.13, "Be_sv and Hf_pv at 400 eV": 25.77, "Be_sv_GW and Hf_sv_GW at 900 eV": 22.7}, "error_in_%": {"Be and Hf at 400 eV": -46.3, "Be_sv and Hf_pv at 400 eV": 14.1, "Be_sv_GW and Hf_sv_GW at 900 eV": 0.5}}, {"distance_Å": 1.2, "all_electrons_eV": 14.38, "VASP_eV": {"Be and Hf at 400 eV": 8.941, "Be_sv and Hf_pv at 400 eV": 15.34, "Be_sv_GW and Hf_sv_GW at 900 eV": 14.62}, "error_in_%": {"Be and Hf at 400 eV": -37.8, "Be_sv and Hf_pv at 400 eV": 6.7, "Be_sv_GW and Hf_sv_GW at 900 eV": 1.7}}, {"distance_Å": 1.3, "all_electrons_eV": 9.373, "VASP_eV": {"Be and Hf at 400 eV": 6.689, "Be_sv and Hf_pv at 400 eV": 9.494, "Be_sv_GW and Hf_sv_GW at 900 eV": 9.602}, "error_in_%": {"Be and Hf at 400 eV": -28.6, "Be_sv and Hf_pv at 400 eV": 1.3, "Be_sv_GW and Hf_sv_GW at 900 eV": 2.4}}, {"distance_Å": 1.4, "all_electrons_eV": 6.227, "VASP_eV": {"Be and Hf at 400 eV": 4.965, "Be_sv and Hf_pv at 400 eV": 6.161, "Be_sv_GW and Hf_sv_GW at 900 eV": 6.342}, "error_in_%": {"Be and Hf at 400 eV": -20.3, "Be_sv and Hf_pv at 400 eV": -1.1, "Be_sv_GW and Hf_sv_GW at 900 eV": 1.8}}, {"distance_Å": 1.5, "all_electrons_eV": 4.136, "VASP_eV": {"Be and Hf at 400 eV": 3.556, "Be_sv and Hf_pv at 400 eV": 4.077, "Be_sv_GW and Hf_sv_GW at 900 eV": 4.158}, "error_in_%": {"Be and Hf at 400 eV": -14.0, "Be_sv and Hf_pv at 400 eV": -1.4, "Be_sv_GW and Hf_sv_GW at 900 eV": 0.5}}, {"distance_Å": 1.6, "all_electrons_eV": 2.664, "VASP_eV": {"Be and Hf at 400 eV": 2.399, "Be_sv and Hf_pv at 400 eV": 2.642, "Be_sv_GW and Hf_sv_GW at 900 eV": 2.645}}, {"distance_Å": 1.8, "all_electrons_eV": 0.798, "VASP_eV": {"Be and Hf at 400 eV": 0.756, "Be_sv and Hf_pv at 400 eV": 0.807, "Be_sv_GW and Hf_sv_GW at 900 eV": 0.779}}]}, "run_times": ["a free atom's levels in PySCF, in r²SCAN and then Hartree–Fock, to choose its frozen core, 2 runs (1 atoms): 2 to 20 s each on 16 vCPUs (AMD EPYC).", "all-electron runs of a free atom in PySCF: a search of its configurations in r²SCAN, and then LDA, PBE0, ωB97M-V, Hartree–Fock, MP2 and CCSD(T), 2 runs (1 atoms): 8 to 361 s each on 16 vCPUs (AMD EPYC).", "all-electron runs of the pair at each distance in PySCF: a search of its configurations in r²SCAN, and then LDA, PBE0, ωB97M-V, Hartree–Fock, MP2 and CCSD(T) (2 atoms): 7,284 s on 32 vCPUs (Intel Xeon).", "a search of the pair's configurations, in all-electron Hartree–Fock in PySCF (2 atoms): 3,091 s on 16 vCPUs (AMD EPYC).", "all-electron runs of a free atom in PySCF, from each high-spin filling of its s and d orbitals: r²SCAN, LDA, PBE0, ωB97M-V, Hartree–Fock, MP2 and CCSD(T) (1 atoms): 365 s on 16 vCPUs (Intel Xeon).", "all-electron r²SCAN single points without spin in PySCF, of the pair and its atoms (2 atoms): 95 s on 16 vCPUs (AMD EPYC)."]}